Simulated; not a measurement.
{"formula": "C7H9BrCuN", "space_group": "C2/c", "property": "surface energy and band edges", "of": {"face": "(1 0 0)", "termination": "2 H, with 2 H at 0.62 Å and 2 C at 0.86 Å beneath it as cut"}, "method": {"name": "r²SCAN+rVV10 on a slab, with HSE06 for the band edges that are marked so", "program": "dft", "known_error": "In our tests on ten faces, ionisation energies were on average 0.4 eV off in HSE06 and 0.8 in r²SCAN, and up to 1.1 and 1.7 too low (MgO), and seven faces' affinities 0.3 and 0.4 eV off on average, and up to 0.9 and 1.2; the surface energy is untested."}, "notes": ["The band edges are the crystal's own, and leave out the face's states in the gap.", "Layers, chains or molecules can stay where the learned potential left them, with forces under the limit, so the outer atoms' moves are unsure.", "The cut breaks no bond between nearest neighbours.", "The slab is bare and stoichiometric. A learned potential (PET-OMat) chose its cut and starting positions, from which r²SCAN+rVV10 relaxed it, with its middle held. A reconstruction may have been missed.", "The remaining notes are on the crystal's structure and ground state.", "r²SCAN binds monovalent Cu in halides too weakly against divalent Cu and the metal, by 0.3 to 0.5 eV for each Cu atom in our tests against measurement. So it makes the real CuCl, CuBr and CuI unstable, and halides with less Cu too stable.", "r²SCAN+rVV10 puts Cu's and Ag's filled d levels too high, so such a compound's gap is typically 0.6 to 1.1 eV too narrow, and can close."], "structure": {"cell": {"a": 13.174, "b": 14.903, "c": 7.913, "beta": 100.19}, "sites": [["N", "8f", 0.0973, 0.1874, 0.0525], ["H", "8f", 0.1116, 0.407, 0.3422], ["H", "8f", 0.0768, 0.3143, 0.5635], ["H", "8f", 0.0951, 0.2472, 0.287], ["H", "8f", 0.105, 0.1388, 0.8108], ["H", "8f", 0.0857, 0.4788, 0.1612], ["H", "8f", 0.2098, 0.3364, 0.6281], ["H", "8f", 0.163, 0.4201, 0.8887], ["H", "8f", 0.2138, 0.4495, 0.2478], ["H", "8f", 0.165, 0.2242, 0.5891], ["Cu", "8f", 0.0532, 0.0698, 0.1275], ["C", "8f", 0.1058, 0.2595, 0.1562], ["C", "8f", 0.1116, 0.1986, 0.8904], ["C", "8f", 0.1272, 0.345, 0.1024], ["C", "8f", 0.1348, 0.2811, 0.8244], ["C", "8f", 0.1347, 0.424, 0.2205], ["C", "8f", 0.1428, 0.3548, 0.9337], ["C", "8f", 0.1482, 0.2892, 0.6414], ["Br", "8f", 0.1326, 0.0396, 0.4344]], "relaxed_in": "r²SCAN+rVV10", "starting_structure": "a measured one from the Crystallography Open Database", "slab": {"atoms": 228, "thickness_A": 19.4, "surface_cell": {"a": 7.91, "b": 14.9, "gamma": 90.0}}}, "values": {"surface_energy_J_per_m2": 0.15, "ionisation_energy_eV": 4.13, "electron_affinity_eV": 2.66, "ionisation_energy_hse06_eV": 5.02, "electron_affinity_hse06_eV": 2.3, "gap_at_face_eV": 1.35, "filled_surface_states_above_valence_top_eV": 0.12, "tensile_surface_stress_averaged_over_directions_N_per_m": 0.1, "outer_atoms_move_out_from_slab_middle_A": {"H": 0.03}}, "ground_state": {"method": "r²SCAN+rVV10", "program": "dft", "energy_above_hull_meV_per_atom": 156, "magnetic_order": "none"}, "notes_on_the_results": {"notes": ["Another cut of this face gives 0.18 J/m².", "The remaining notes are on the crystal's structure and ground state.", "Its volume ends 9% smaller than in the measured structure from which it began. The calculation leaves out thermal and zero-point expansion."]}, "run_times": {"this_property": ["The learned potential PET-OMat, first guess at the structure, which DFT may not use (76 atoms): 25 s on 4 vCPUs (AMD EPYC).", "The learned potential PET-OMat, screening and relaxations of candidate slabs, 6 runs: from 13 s (at most 128 atoms) to 23 min (at most 200 atoms, 7 faces) on 16 vCPUs (AMD EPYC), summing to 48 min.", "r²SCAN+rVV10 relaxation in a fixed cell, 8 runs (cell with vacuum): from 2.3 min (152 atoms, 6 k-points, 15 steps) to 8.8 min (228 atoms, 6 k-points, 19 steps) on 16 vCPUs, summing to 40 min.", "r²SCAN+rVV10 single point, 15 runs: from 17 s (76 atoms, 3×3×3 k-mesh) to 2.2 min (228 atoms, 6 k-points, cell with vacuum) on 16 vCPUs, summing to 13 min.", "r²SCAN+rVV10 single point with band energies, 6 runs: from 5 s (76 atoms, 12 k-points, bands at 1 k-point) to 8.5 min (228 atoms, 6 k-points, bands at 14 k-points, cell with vacuum) on 16 vCPUs, summing to 18 min.", "HSE06 single point (76 atoms, 12 k-points): 39 s on 32 vCPUs (Intel Xeon).", "HSE06 single point, 4 runs (152 atoms, cell with vacuum): from 51 s (2 k-points) to 5.9 min (4 k-points) on 16 vCPUs, summing to 11 min.", "Together these used 35 vCPU-hours.", "These runs were for 4 cuts of its faces together."]}}